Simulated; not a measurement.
{"formula": "CdIn4As4Se", "space_group": "R3m", "property": "lattice thermal conductivity", "of": {"temperature_K": 600}, "method": {"name": "the phonons' Boltzmann equation with three-phonon, four-phonon and isotope scattering, and wave-like tunnelling between branches, on forces from r²SCAN+rVV10", "program": "The DFT code, phono3py 4.13 and FourPhonon 1.3, with our own scripts for the force constants", "known_error": "In our test of r²SCAN near 300 K on 44 crystals that are bonded in three dimensions, it lay typically 13% above single crystals' measured values and 50% above polycrystals', and one in ten was off by a factor of 2."}, "notes": ["The crystal is taken as perfectly ordered, and any mixing of its elements on one kind of site, as in a solid solution, would usually lower the conductivity, and greatly if their masses differ widely.", "The conductivity is a mean over directions, for the perfect lattice as it is at 0 K, whether or not that survives to this temperature.", "The force constants were fitted to the forces in 142 randomly displaced supercells, without the long-range forces of Born charges, for which the crystal's gap in r²SCAN+rVV10 is too narrow.", "The strongest bonds set the cubic forces' share, which says little of a loosely held atom.", "The carriers' medians are weighted by the heat that each mode carries, and that of the free path needn't be the product of the other two. These medians follow whichever modes still carry the heat, so more scattering can raise them.", "Branches are counted from the lowest at each wavevector.", "The phonons' mesh has 867 wavevectors, and a listed mode's share of the heat is that of all its equivalent wavevectors together. The modes nearest Γ also stand for the longer waves that the mesh misses, so their shares, and those of the lowest frequencies, depend on the mesh. The four-phonon rates are sampled at random, so the lifetime and share of a mode that is scattered mostly that way can be far off.", "Tunnelling between branches is in the conductivity, and is left out of the shares of the heat and of the medians.", "The grains' walls are taken to scatter every phonon. The values by axis within one grain have the bulk crystal's tunnelling.", "An element's sites are numbered in the order in which the structure lists them.", "Wavevectors q are in the reciprocal axes of the conventional cell."], "caution": "The crystal's structure or ground state is in some doubt; see the notes after the results.", "structure": {"cell": {"a": 4.299, "c": 52.852}, "sites": [["Cd", "3a", 0, 0, 0], ["In", "3a", 0, 0, 0.1983], ["In", "3a", 0, 0, 0.3986], ["In", "3a", 0, 0, 0.5978], ["In", "3a", 0, 0, 0.7984], ["As", "3a", 0, 0, 0.049], ["As", "3a", 0, 0, 0.2484], ["As", "3a", 0, 0, 0.4488], ["As", "3a", 0, 0, 0.8486], ["Se", "3a", 0, 0, 0.6474]], "relaxed_in": "r²SCAN+rVV10", "starting_structure": "a calculated one, made by putting other elements into a structure from the Materials Project or the Crystallography Open Database and relaxing it with the learned potential PET-OMat"}, "values": {"conductivity_W_per_m_K": 4.0, "conductivity_by_axis_W_per_m_K": {"a": 4.3, "b": 4.3, "c": 3.5}, "isotopically_pure_conductivity_W_per_m_K": 4.0, "conductivity_in_100_nm_grains_W_per_m_K": 2.3, "conductivity_by_axis_within_one_100_nm_grain_W_per_m_K": {"a": 2.6, "b": 2.6, "c": 1.8}, "frequency_below_which_heat_is_carried_in_100_nm_grains_cm-1": {"50%": 48, "90%": 103}, "percent_of_heat_by_the_lowest_three_branches_in_100_nm_grains": 34, "lattice_thermal_diffusivity_mm2_per_s": 2.8, "isochoric_heat_capacity_MJ_per_m3_K": 1.45, "heat_carriers": {"median_free_path_nm": 66, "median_speed_km_per_s": 2.0, "median_lifetime_ps": 29, "percent_of_heat_capacity_that_carries_half_the_heat": 0.89}, "frequency_below_which_heat_is_carried_cm-1": {"50%": 32, "90%": 80}, "percent_of_heat_by_frequency_cm-1": {"0 to 20": 23, "20 to 40": 36, "40 to 60": 22, "60 to 80": 9, "80 to 100": 3, "100 to 120": 3, "over 120": 4}, "percent_of_heat_by_branch": {"1": 19, "2": 22, "3": 9, "4": 4, "5": 8, "6": 3, "7 to 30": 33}, "modes_that_carry_the_most_heat": [{"branch": 2, "at": "q = (1/17, 0, 0)", "equivalent_wavevectors": 6, "frequency_cm-1": 11, "speed_km_per_s": 2.2, "lifetime_ps": 280, "percent_of_heat": 5.9}, {"branch": 3, "at": "q = (1/17, 0, 0)", "equivalent_wavevectors": 6, "frequency_cm-1": 22, "speed_km_per_s": 4.1, "lifetime_ps": 54, "percent_of_heat": 3.9}, {"branch": 1, "at": "q = (1/17, 0, 0)", "equivalent_wavevectors": 6, "frequency_cm-1": 10, "speed_km_per_s": 2.0, "lifetime_ps": 220, "percent_of_heat": 3.5}, {"branch": 5, "at": "q = (0, 0, 1)", "equivalent_wavevectors": 2, "frequency_cm-1": 27, "speed_km_per_s": 4.2, "lifetime_ps": 80, "percent_of_heat": 3.0}, {"branch": 2, "at": "q = (0, 1/17, 1)", "equivalent_wavevectors": 6, "frequency_cm-1": 19, "speed_km_per_s": 2.2, "lifetime_ps": 110, "percent_of_heat": 2.4}, {"branch": 2, "at": "q = (1/17, 0, 1)", "equivalent_wavevectors": 6, "frequency_cm-1": 19, "speed_km_per_s": 2.1, "lifetime_ps": 120, "percent_of_heat": 2.4}, {"branch": 1, "at": "q = (1/17, 0, 1)", "equivalent_wavevectors": 6, "frequency_cm-1": 18, "speed_km_per_s": 2.2, "lifetime_ps": 100, "percent_of_heat": 2.2}, {"branch": 5, "at": "q = (1/17, 0, 1)", "equivalent_wavevectors": 6, "frequency_cm-1": 32, "speed_km_per_s": 3.6, "lifetime_ps": 37, "percent_of_heat": 2.2}], "heat_capacity_weighted_anharmonic_linewidth_percent_of_frequency": 3.2, "cubic_forces_at_classical_thermal_displacements_percent_of_harmonic": 27, "four_phonon_percent_of_heat_carrying_phonons_scattering": 34, "tunnelling_percent_of_conductivity": 4}, "ground_state": {"method": "r²SCAN+rVV10", "program": "dft", "energy_above_hull_meV_per_atom": 8, "magnetic_order": "none"}, "notes_on_the_results": {"notes": ["The conductivity would be 66% higher without four-phonon scattering, and 1% lower in the relaxation-time approximation.", "Our own correction for the longest sound waves, which phono3py's mesh samples poorly, gives 12% of the conductivity.", "Tunnelling isn't calculated again for the mean values without four-phonon scattering, with one isotope of each element and in grains, but is held at 0.17 W/(m K).", "By the fitted force constants, the lowest optical mode at Γ is 29 cm⁻¹, moving the atoms mostly perpendicular to c, with 45% of its kinetic energy on In (16% on In4 and 15% on In2), 27% on As, 18% on Cd and 10% on Se; and the lowest mode of the waves that double the cell, at q = (0, 0, 3/2), is 16 cm⁻¹, moving the atoms mostly perpendicular to c, with 61% of its kinetic energy on In (21% on In1 and 19% on In4) and 39% on As (13% on As4 and 12% on As3). Under 40 cm⁻¹ the fit can be off by tens of cm⁻¹, and can hide a weak instability.", "A separate calculation of its harmonic spectrum, by frozen waves, found no imaginary mode at its own wavevectors.", "The remaining notes are on the crystal's structure and ground state.", "In r²SCAN+rVV10, a gap as narrow as this crystal's is often half the real one, or less."]}, "run_times": {"this_property": ["Drawing of randomly displaced supercells: 1 s on 4 vCPUs (Intel Xeon).", "r²SCAN+rVV10 single point, 146 runs: from 26 s (30 atoms, 36 k-points) to 1.9 min (50 atoms, 24 k-points) on 16 vCPUs, summing to 2.1 h.", "phono3py and FourPhonon, phonon Boltzmann transport with three-phonon scattering and randomly sampled four-phonon processes, after a fit of force constants to given forces (10 atoms, 867 three-phonon q-points): 2.7 min on 16 vCPUs (AMD EPYC).", "Together these used 34 vCPU-hours."]}}